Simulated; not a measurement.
{"formula": "KCaNiCl6", "space_group": "C2", "property": "band gap", "method": {"name": "HSE06, without phonons or spin–orbit coupling", "program": "dft", "known_error": "In our tests on 44 magnetic insulators of 3d metals, HSE06 missed the measured gap, mostly an edge of absorption, by 0.7 eV on average, and was usually too wide."}, "notes": ["Whether the gap is direct is judged in the zone of the magnetic cell, which is twice as large as the crystal's primitive cell and folds its bands.", "HSE06 can hold up moments and open a false gap in a compound that is really a metal, as many with one d electron or a mixed valence are.", "The remaining notes are on the crystal's structure and ground state.", "r²SCAN+U+rVV10 can choose the wrong magnetic order, or give one to a crystal that really has none."], "values": {"band_gap_eV": 1.59, "gap_type": "indirect, but nearly direct", "least_direct_gap_eV": 1.6, "sizes_of_the_largest_moments_within_atomic_spheres_μB": {"Ni": 1.04}}, "structure": {"cell": {"a": 6.862, "b": 10.889, "c": 6.626, "beta": 92.76}, "sites": [["K", "2a", 0, 0, 0], ["Ca", "2b", 0, 0.6807, 0.5], ["Ni", "2b", 0, 0.3298, 0.5], ["Cl", "4c", 0.1407, 0.4761, 0.6983], ["Cl", "4c", 0.1558, 0.1865, 0.6937], ["Cl", "4c", 0.225, 0.8234, 0.7359]], "relaxed_in": "r²SCAN+U+rVV10 (U = 2.4 eV on Ni)", "starting_structure": "a calculated one from the Alexandria database"}, "ground_state": {"method": "r²SCAN+U+rVV10", "program": "dft", "energy_above_hull_meV_per_atom": 136, "band_gap_eV": 0.55, "magnetic_order": "antiferromagnetic"}, "run_times": {"this_property": ["HSE06 single point with band energies (18 atoms, 18 k-points, bands at 6 k-points, spin-polarised): 95 s on 16 vCPUs (Intel Xeon)."]}}